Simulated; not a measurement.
{"formula": "Si3N4", "space_group": "P31c", "property": "point defect", "of": {"defect": "C on N's site", "site": ["N", "2a", 0, 0, 0.2927]}, "method": {"name": "HSE06 supercell at one k-point, with the atoms relaxed from where r²SCAN left them after a search in PBEsol, and corrected for its size, with r²SCAN's changes of energy in a larger supercell of 168 atoms", "program": "VASP 6.6.1, with our DFT code for the band gap and the permittivities, and pydefect 0.10.1 for the correction", "known_error": "Only two deep acceptors' levels were checked, which were 0.06 and 0.13 eV deeper than measured; those tests had no larger supercell and no relaxation in the hybrid."}, "notes": ["Only the nearest neighbours are listed, so longer bonds may be left out. An element's sites are numbered in the order in which the structure lists them.", "The remaining notes are on the crystal's structure and ground state.", "The gap in r²SCAN is typically 20 to 30% too narrow, by our tests."], "caution": "Some of these results are doubtful; see the notes after them.", "values": {"host_band_gap_eV": 6.13, "stable_charges": [1, 0, -1], "transition_levels": [{"charges": "+1/0", "above_valence_band_eV": 1.46, "below_conduction_band_eV": 4.68}, {"charges": "0/-1", "above_valence_band_eV": 2.56, "below_conduction_band_eV": 3.57}], "capture_of_a_carrier": {"charge_before": 0, "captures": "electron", "zero_phonon_line_eV": 3.57, "relaxation_energy_eV": 0.94, "mean_phonon_energy_meV": 93, "huang_rhys_factor": 10.0, "classical_barrier_to_nonradiative_capture_eV": 1.85, "emission_peak_if_radiative_eV": 2.63, "emission_width_at_300_K_eV": 0.72}}, "structure": {"cell": {"a": 7.752, "c": 5.62}, "sites": [["Si", "6c", 0.082, 0.5125, 0], ["Si", "6c", 0.0863, 0.8329, 0.2921], ["N", "2a", 0, 0, 0.2927], ["N", "2b", "1/3", "2/3", 0.9444], ["N", "6c", 0.0034, 0.6852, 0.0386], ["N", "6c", 0.0455, 0.3902, 0.2727]], "relaxed_in": "r²SCAN", "starting_structure": "a calculated one from the Materials Project"}, "ground_state": {"method": "r²SCAN", "program": "our DFT code", "energy_above_hull_meV_per_atom": 0, "magnetic_order": "none"}, "notes_on_the_results": {"notes": ["Charges from +1 to −1 were calculated, in a supercell of 84 atoms whose images lie 9.6 Å apart. There, at one mean-value k-point, away from Γ, VASP relaxed 46 defect structures with PBEsol, and then, with r²SCAN, the best at each charge that the defect held. A relaxation stops, often at its first step in the second functional, once it is predicted to gain under 4 meV more in the first or 8 meV in the second, and that gain is counted. One that runs out of steps may have up to 50 meV left. The size correction (after Kumagai and Oba) uses a static permittivity of 7.6 to 7.8 by axis. Each of three sites of N had its own search through the charges. The numbers here are for the site N1, on which the defect costs least in r²SCAN, to within 0.05 eV, at a charge of 0. Of the four sites that N has, only three were calculated.", "VASP then relaxed the perfect cell and three of the defect's structures in HSE06, on the same lattice. The perfect cell's atoms moved by up to 0.01 Å, which gained 0.00 eV, and the defect's structures were given the same moves beforehand. The valence-band top is the perfect cell's highest level, moved by r²SCAN's step from its k-point to the true top, and the gap of 6.1 eV is HSE06's by our DFT code.", "With r²SCAN, VASP also relaxed the states that are stable or nearly so in a larger supercell, of 168 atoms whose images lie 13.4 Å apart, and corrected them likewise. That changed their energies by +0.11 eV at +1, +0.01 eV at 0 and +0.01 eV at −1. HSE06 wasn't run in that cell, and its energies at those charges are given the same changes.", "As the Fermi level rises through the gap, the defect's charge goes from +1 to 0, then −1. (+1/0) lies 1.46 eV above the valence-band top and 4.68 eV below the conduction-band bottom. (0/−1) lies 2.56 eV above the valence-band top and 3.57 eV below the conduction-band bottom.", "Counting from the valence-band top, the study from r²SCAN's energies, in the same gap, has (+1/0) at 1.28 eV; (0/−1) at 2.72 eV.", "At a charge of −1, it has 3 Si at 1.74 Å, where N had 3 Si at 1.73 Å. At a charge of 0, with one unpaired electron and 66% of the atoms' spin on one C, it has 3 Si at 1.81 Å, where N had 3 Si at 1.73 Å. At a charge of +1, it has 1 N at 1.65 Å and 3 Si at 1.90 Å, where N had 3 Si at 1.73 Å, and lies 0.6 Å off the site.", "The defect's own relaxation in HSE06 gained 0.00 eV at +1, 0.01 eV at 0 and 0.00 eV at −1.", "At a charge of 0 the defect can capture an electron from the conduction-band bottom, which frees 3.57 eV. The atoms then move, by 1.0 amu^½ Å in mass-weighted distance, and give 0.94 eV to phonons, so the emission peaks at 2.63 eV. Of that relaxation, 0.25 eV is the correction for the cell's size, mostly for the ions' polarisation beyond it. The motion and its forces are only those within the cell. By the forces that set off that motion, the phonons' mean energy is 93 meV, and so the Huang–Rhys factor is 10. That makes the band 0.70 eV wide at half its height in the cold, and 0.72 eV at 300 K. The two states' parabolas cross 1.9 eV up, which is the classical barrier to capture without light. Any error in HSE06's gap passes into these energies. Stiff modes rule the phonons' mean energy, so the Huang–Rhys factor is a lower bound. In our one test, HSE06 put the emission of C in GaN 0.6 eV too low.", "The levels on the other sites are only for information, and are from r²SCAN's energies in the first supercell, counted from HSE06's valence-band top. On N4 it costs 0.16 eV less in mid-gap, and has (+1/0) at 0.10 eV; (0/−1) at 2.28 eV. On N3 it costs 0.04 eV less in mid-gap, and has (+1/0) at 0.17 eV; (0/−1) at 2.26 eV.", "HSE06 often makes so wide a gap too narrow, by a few tenths of an eV or, in the widest, by over 2 eV, so levels may lie further from one edge or both than is given, and one just inside the true gap may be missed.", "Another form of this crystal is 3 meV per atom lower, so this one may be unstable to a distortion that this supercell can't hold."]}, "run_times": {"this_property": ["Our DFT code, r²SCAN single point (28 atoms, 36 k-points): 8 s on 4 vCPUs (AMD EPYC).", "Our DFT code, HSE06 single point with band energies (28 atoms, 24 k-points, bands at 1 k-point): 51 s on 16 vCPUs (AMD EPYC).", "Our DFT code, r²SCAN single point with band energies (28 atoms, 80 k-points, bands at 4 k-points): 10 s on 4 vCPUs (AMD EPYC).", "Our DFT code, r²SCAN DFPT Γ-point phonons, permittivity and Born charges with their ground state (28 atoms, 36 k-points, 36-point k-mesh for the density and further k-points of its own for the field's response): 52 s on 16 vCPUs (AMD EPYC).", "pydefect, finite-size charge corrections, 51 runs: 1 to 3 s each on 4 vCPUs, summing to 1.7 min.", "Its runs, timed or not, include those on the perfect crystal, and the semilocal search for the defect's structures."]}}